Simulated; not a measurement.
{"formula": "ZnAl10O16", "space_group": "R3m", "property": "surface energy and band edges", "of": {"face": "(1 0 -1 4)", "terminations": ["AlO2 (out of Al3O8), with Al (out of ZnAl) at 1.00 Å and Al4O8 at 2.04 Å beneath it as cut", "Zn (out of ZnAl), with Al2O6 (out of Al3O8) at 0.95 Å and 2 Al at 1.90 Å beneath it as cut"]}, "method": {"name": "r²SCAN on a slab", "program": "dft"}, "notes": ["The cut isn't flat, but goes round some atoms.", "The cut breaks 17.4 Al–O (1.84 to 2.01 Å) and 3.2 Zn–O (1.93 to 1.98 Å) bonds per nm², for the two new faces together.", "The slab's two sides differ, so its energy and stress are their means, and any pair of numbers is in the order of the terminations.", "The slab is bare and stoichiometric. A learned potential (PET-OMat) chose its cut.", "The remaining notes are on the crystal's structure and ground state.", "The gap in r²SCAN is typically 20 to 30% too narrow, by our tests."], "caution": "Some of these results are doubtful; see the notes after them.", "values": {"mean_surface_energy_J_per_m2": null, "ionisation_energy_eV": null, "electron_affinity_eV": null}, "structure": {"cell": {"a": 5.656, "c": 27.116}, "sites": [["Zn", "3a", 0, 0, 0.0002], ["Al", "3a", 0, 0, 0.1185], ["Al", "3a", 0, 0, 0.3118], ["Al", "3a", 0, 0, 0.5001], ["Al", "3a", 0, 0, 0.6213], ["Al", "9b", 0.1615, 0.8385, 0.8895], ["Al", "9b", 0.1686, 0.8314, 0.3968], ["O", "3a", 0, 0, 0.1874], ["O", "3a", 0, 0, 0.4344], ["O", "3a", 0, 0, 0.6878], ["O", "3a", 0, 0, 0.9273], ["O", "9b", 0.1542, 0.8458, 0.2676], ["O", "9b", 0.165, 0.835, 0.7629], ["O", "9b", 0.166, 0.834, 0.5237], ["O", "9b", 0.1875, 0.8125, 0.0217]], "relaxed_in": "r²SCAN", "starting_structure": "a calculated one from the Materials Project", "slab": {"atoms": 135, "thickness_A": 19.9, "surface_cell": {"a": 5.66, "b": 11.15, "gamma": 90.0}}}, "ground_state": {"method": "r²SCAN", "program": "dft", "energy_above_hull_meV_per_atom": 29, "magnetic_order": "none"}, "notes_on_the_results": {"notes": ["As cut, the slab has an electric field inside, from a polar cut or from charge that passes between its sides, and it wasn't relaxed. Another termination of this face needn't have one. Such a field tilts a slab's levels, and makes its energy depend on its thickness. So its figures are unreliable, and none is given as a value."], "on_the_method": {"known_error": "None applies, since it gives no value."}}, "run_times": {"this_property": ["The learned potential PET-OMat, first guess at the structure, which DFT may not use (27 atoms): 12 s on 4 vCPUs (AMD EPYC).", "The learned potential PET-OMat, screening and relaxations of candidate slabs, 8 runs: from 11 s (at most 128 atoms) to 6.5 min (at most 128 atoms, 9 faces) on 16 vCPUs, summing to 26 min.", "r²SCAN single point, 21 runs: from 14 s (27 atoms, 88 k-points) to 9.5 min (216 atoms, 30 k-points, cell with vacuum) on 16 vCPUs (AMD EPYC), summing to 61 min.", "r²SCAN single point, 5 runs (27 atoms): from 24 s (48 k-points) to 41 s (80 k-points) on 4 vCPUs (AMD EPYC), summing to 2.5 min.", "r²SCAN relaxation in a fixed cell, 2 runs (4 k-points, cell with vacuum): 39 s (108 atoms, 5 steps) and 1.7 min (162 atoms, 6 steps) on 16 vCPUs (AMD EPYC).", "r²SCAN single point with band energies (162 atoms, 9 k-points, bands at 14 k-points, cell with vacuum): 3.2 min on 16 vCPUs (AMD EPYC).", "r²SCAN single point with band energies, 2 runs (27 atoms, bands at 1 k-point): 14 s (25 k-points) and 16 s (32 k-points) on 4 vCPUs (AMD EPYC).", "HSE06 single point with band energies (27 atoms, 25 k-points, bands at 1 k-point): 23 s on 16 vCPUs (Intel Xeon).", "HSE06 single point (108 atoms, 4 k-points, cell with vacuum): 88 min on 16 vCPUs (AMD EPYC).", "Together these used 48 vCPU-hours.", "These runs were for 7 cuts of its faces together."]}}